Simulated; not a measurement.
{"material": "amorphous Hf₀.₈Y₀.₂O₁.₉ on 4H-SiC", "family": "amorphous insulators on GaN and silicon carbide", "design": {"channel": "4H-SiC", "host": "Hf", "guest": "Y", "share": 0.2, "nitrogen": 0}, "what": "one cell of amorphous Hf₀.₈Y₀.₂O₁.₉", "formula": "Hf24Y6O57", "method": "Quenched from the melt with the learned potential PET-MAD, which also gave the vibrations, and relaxed with its cell in r²SCAN (our DFT code). The gap with vibrations is from one snapshot, so its difference from the gap at rest is noisy. A gap is at Γ. It passes over one filled level for every 20 anions, and up to as many empty ones that are spread over fewer than ten atoms. The optical permittivity is from r²SCAN in VASP.", "check_against_measurements": {"summary": "Barriers for holes were compared with 18 photoemission values from three groups, mostly of simple oxides on GaN. A change of insulator within one group's values was 0.63 eV off, against 1.03 eV for predicting no change, but among the metal oxides alone it was hardly better than predicting no change. Barriers for electrons failed the same check (1.6 eV off, no better than no change), and oxynitrides, the interface's own dipole and the other properties are unchecked.", "properties": {"barrier for holes": {"bar": "missed, with an error in a change of 0.63 eV, where 0.5 was allowed and predicting no change gives 1.03", "least_change_taken_as_resolved": "0.65 eV"}}, "failed": {"barrier for electrons": "an error in a change of 1.63 eV, against a bar of 0.50 and 1.60 for predicting no change"}}, "known_limit": "Against 12 measured cases on GaN and SiC, ten of this method's conduction edges were within about 0.8 eV, as often high as low. MgO's was about 3 eV too low, and that of an oxide of Al and Ti 1.5 eV too high. So a change in the barrier for electrons between insulators was no better than predicting none.", "caveats": ["By our own rule, a cell is partly crystallised if its cations' strongest Bragg peak is over half a perfect crystal's. Glassy ones have 0.15 to 0.4 of it, and some lie between.", "The hybrid's gaps of these glasses can miss those of real films by about 2 eV either way. Silica's is 9.9 eV against a measured 8.9 (Afanas'ev and Stesmans, 2000), and MgO's barriers on GaN are 2.3 eV for holes and 0.1 for electrons, against a measured 1.2 and 2.8 (Supardan and colleagues, 2019)."], "quench_ps": 14.1, "partly_crystallised": false, "density_g_cm3": 7.562, "optical_permittivity_zz": 3.804, "gap_ev": {"r2scan": 4.766, "hse06": 5.808, "dielectric_dependent_pbe0": 6.679, "dielectric_dependent_pbe0_with_vibrations": 6.286}, "cations": {"Hf": {"anions_around": 5.917, "median_bond_angstrom": 2.078}, "Y": {"anions_around": 6.167, "median_bond_angstrom": 2.303}}, "largest_force_left_ev_angstrom": 0.05, "structure_from_learned_potential": {"lattice_angstrom": [[10.791, 0.0, 0.0], [0.0, 10.791, 0.0], [0.0, 0.0, 10.791]], "sites_fractional": [["O", 0.6189, 0.829, 0.3682], ["O", 0.1026, 0.8659, 0.408], ["Hf", 0.5067, 0.3174, 0.148], ["Hf", 0.7203, 0.4936, 0.3257], ["O", 0.8076, 0.858, 0.7935], ["Y", 0.8947, 0.3225, 0.1259], ["Hf", 0.9451, 0.2557, 0.7966], ["O", 0.8525, 0.2633, 0.9436], ["O", 0.669, 0.3806, 0.1006], ["O", 0.0721, 0.3917, 0.7904], ["O", 0.0204, 0.3407, 0.4868], ["O", 0.5275, 0.95, 0.936], ["O", 0.9849, 0.6984, 0.9429], ["O", 0.5438, 0.3988, 0.3164], ["O", 0.9012, 0.1039, 0.3994], ["Hf", 0.5306, 0.1155, 0.8446], ["O", 0.2259, 0.6081, 0.959], ["O", 0.0938, 0.6517, 0.2175], ["Hf", 0.045, 0.4691, 0.6268], ["Y", 0.9246, 0.7398, 0.1386], ["Y", 0.184, 0.0307, 0.7276], ["Hf", 0.0194, 0.7693, 0.5412], ["O", 0.5179, 0.6299, 0.4866], ["Y", 0.6593, 0.4416, 0.7078], ["O", 0.2368, 0.427, 0.5904], ["O", 0.7417, 0.7384, 0.0001], ["O", 0.288, 0.6613, 0.7311], ["O", 0.8169, 0.3294, 0.3196], ["Hf", 0.363, 0.5322, 0.8605], ["Hf", 0.0315, 0.022, 0.3041], ["O", 0.4446, 0.4823, 0.6865], ["Hf", 0.6753, 0.7393, 0.5319], ["O", 0.0907, 0.1486, 0.8765], ["O", 0.1716, 0.8983, 0.8996], ["Hf", 0.196, 0.2773, 0.4422], ["Hf", 0.3278, 0.5942, 0.562], ["Hf", 0.1335, 0.7288, 0.8405], ["O", 0.8896, 0.8887, 0.2682], ["Hf", 0.7247, 0.9292, 0.9658], ["O", 0.8337, 0.5435, 0.1685], ["O", 0.8469, 0.849, 0.5449], ["O", 0.9075, 0.9396, 0.0094], ["O", 0.3906, 0.2581, 0.4928], ["Y", 0.7305, 0.9895, 0.322], ["Hf", 0.6749, 0.562, 0.0436], ["O", 0.5168, 0.5528, 0.9467], ["O", 0.6038, 0.6126, 0.2166], ["O", 0.1081, 0.8491, 0.6747], ["O", 0.2247, 0.4141, 0.3214], ["O", 0.0021, 0.1343, 0.1507], ["Hf", 0.4814, 0.7152, 0.3154], ["O", 0.7657, 0.5133, 0.8851], ["Hf", 0.8465, 0.2563, 0.499], ["Hf", 0.8344, 0.6758, 0.8237], ["O", 0.3865, 0.8678, 0.238], ["O", 0.2568, 0.1122, 0.0581], ["O", 0.313, 0.3517, 0.8513], ["O", 0.1222, 0.6138, 0.5216], ["O", 0.7105, 0.0685, 0.8257], ["O", 0.3184, 0.7284, 0.4311], ["O", 0.6174, 0.8975, 0.6176], ["Hf", 0.3579, 0.2877, 0.6786], ["O", 0.3373, 0.6368, 0.2094], ["O", 0.5231, 0.164, 0.2623], ["O", 0.6644, 0.9863, 0.1325], ["O", 0.1773, 0.1223, 0.3565], ["Hf", 0.2186, 0.7823, 0.2771], ["Hf", 0.768, 0.9851, 0.6612], ["Hf", 0.0747, 0.0129, 0.0222], ["O", 0.5469, 0.2616, 0.7196], ["O", 0.1222, 0.9033, 0.1655], ["O", 0.3403, 0.3846, 0.0882], ["O", 0.8651, 0.3772, 0.6647], ["O", 0.7058, 0.6388, 0.6869], ["O", 0.8992, 0.1329, 0.6557], ["O", 0.1941, 0.197, 0.6208], ["Hf", 0.5589, 0.2503, 0.4301], ["Hf", 0.2122, 0.2729, 0.9884], ["O", 0.0914, 0.3792, 0.0792], ["Hf", 0.2096, 0.5088, 0.1694], ["O", 0.5012, 0.1936, 0.0054], ["Y", 0.4522, 0.0147, 0.1175], ["O", 0.7914, 0.6189, 0.4351], ["O", 0.6873, 0.126, 0.4946], ["O", 0.3647, 0.1073, 0.7625], ["O", 0.6831, 0.3749, 0.5081], ["O", 0.9834, 0.6402, 0.7079]]}, "structure_after_r2scan": {"lattice_angstrom": [[10.755, -0.017, -0.132], [-0.017, 10.684, 0.094], [-0.132, 0.094, 10.951]], "sites_fractional": [["O", 0.6185, 0.8294, 0.3673], ["O", 0.1005, 0.8606, 0.4072], ["Hf", 0.5059, 0.3162, 0.1475], ["Hf", 0.7246, 0.4943, 0.3241], ["O", 0.8052, 0.8579, 0.794], ["Y", 0.8935, 0.3239, 0.1238], ["Hf", 0.9387, 0.2533, 0.7974], ["O", 0.8506, 0.2627, 0.943], ["O", 0.6688, 0.3798, 0.1018], ["O", 0.0763, 0.3842, 0.7943], ["O", 0.0213, 0.3411, 0.4917], ["O", 0.5271, 0.9502, 0.9345], ["O", 0.9862, 0.6976, 0.9427], ["O", 0.5465, 0.3962, 0.3134], ["O", 0.9011, 0.1026, 0.3988], ["Hf", 0.5321, 0.1199, 0.8488], ["O", 0.227, 0.6055, 0.955], ["O", 0.0945, 0.6501, 0.2139], ["Hf", 0.0477, 0.4674, 0.6311], ["Y", 0.9269, 0.7441, 0.1354], ["Y", 0.1828, 0.0318, 0.7322], ["Hf", 0.017, 0.7705, 0.5422], ["O", 0.5212, 0.6255, 0.4851], ["Y", 0.6626, 0.442, 0.6996], ["O", 0.239, 0.4294, 0.5923], ["O", 0.7445, 0.7389, 0.9981], ["O", 0.2878, 0.6666, 0.731], ["O", 0.8201, 0.3288, 0.3185], ["Hf", 0.3667, 0.5384, 0.8595], ["Hf", 0.0291, 0.0208, 0.3041], ["O", 0.4483, 0.4886, 0.69], ["Hf", 0.6765, 0.7387, 0.5293], ["O", 0.0862, 0.1473, 0.8752], ["O", 0.1692, 0.8988, 0.9033], ["Hf", 0.1951, 0.2759, 0.4454], ["Hf", 0.3287, 0.5991, 0.5666], ["Hf", 0.1325, 0.7291, 0.8411], ["O", 0.8871, 0.887, 0.2681], ["Hf", 0.7267, 0.9297, 0.9636], ["O", 0.8358, 0.5442, 0.1689], ["O", 0.8442, 0.8529, 0.5459], ["O", 0.9088, 0.9402, 0.0106], ["O", 0.3913, 0.2617, 0.4957], ["Y", 0.7291, 0.9905, 0.3186], ["Hf", 0.6758, 0.5635, 0.0441], ["O", 0.5112, 0.5654, 0.9594], ["O", 0.6069, 0.6142, 0.2159], ["O", 0.1066, 0.8518, 0.6744], ["O", 0.2176, 0.4089, 0.319], ["O", 0.0005, 0.1337, 0.1517], ["Hf", 0.4822, 0.7109, 0.3145], ["O", 0.7583, 0.5134, 0.8858], ["Hf", 0.8487, 0.2536, 0.497], ["Hf", 0.8349, 0.6748, 0.8249], ["O", 0.3856, 0.8637, 0.2335], ["O", 0.2543, 0.1188, 0.0533], ["O", 0.3198, 0.3552, 0.8504], ["O", 0.1207, 0.6154, 0.5258], ["O", 0.7099, 0.0691, 0.8219], ["O", 0.3208, 0.7293, 0.4315], ["O", 0.6123, 0.8903, 0.6165], ["Hf", 0.3604, 0.2902, 0.68], ["O", 0.3366, 0.6315, 0.215], ["O", 0.5217, 0.1601, 0.2624], ["O", 0.666, 0.9853, 0.1284], ["O", 0.175, 0.1196, 0.3644], ["Hf", 0.2181, 0.7794, 0.2791], ["Hf", 0.7608, 0.9847, 0.6589], ["Hf", 0.0783, 0.0157, 0.025], ["O", 0.5496, 0.2633, 0.7202], ["O", 0.1212, 0.9043, 0.1687], ["O", 0.3378, 0.3835, 0.0873], ["O", 0.8674, 0.3794, 0.6645], ["O", 0.7119, 0.6381, 0.6831], ["O", 0.8975, 0.1318, 0.6556], ["O", 0.1962, 0.198, 0.6232], ["Hf", 0.5562, 0.2471, 0.4282], ["Hf", 0.2067, 0.2815, 0.9779], ["O", 0.0881, 0.382, 0.0727], ["Hf", 0.208, 0.5055, 0.1681], ["O", 0.5047, 0.1943, 0.0075], ["Y", 0.4537, 0.0112, 0.1136], ["O", 0.7958, 0.6173, 0.4363], ["O", 0.6862, 0.1201, 0.4943], ["O", 0.3656, 0.1097, 0.767], ["O", 0.6853, 0.3692, 0.505], ["O", 0.9848, 0.6387, 0.7116]]}, "run_times": ["r²SCAN and HSE06 on the channel's crystal in our DFT code (8 atoms): 8 s on 16 vCPUs (Intel Xeon).", "melt, quench and vibrations of the glass with PET-MAD, 6 runs (87 atoms): 1,227 to 1,283 s each on 4 vCPUs (AMD EPYC).", "r²SCAN relaxation of the glass in our DFT code, 6 runs (87 atoms): 89 to 566 s each on 16 vCPUs (AMD EPYC, Intel Xeon).", "levels of the glass in our DFT code, once with HSE06 and twice with dielectric-dependent PBE0, 6 runs (87 atoms): 328 to 394 s each on 16 vCPUs (AMD EPYC).", "melt and quench of the insulator on the channel with PET-MAD, 10 runs (267 atoms): 871 to 2,820 s each on 16 vCPUs (AMD EPYC, Intel Xeon).", "r²SCAN relaxation of the stack in our DFT code, 10 runs (363 atoms): 194 to 399 s each on 16 vCPUs (AMD EPYC, Intel Xeon)."]}